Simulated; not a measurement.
{"formula": "LiNpMo2O8", "space_group": "C2", "property": "orbital make-up of the electronic states", "method": {"name": "r²SCAN+U (U = 1 eV on Np and 2.7 eV on Mo), with Löwdin's projections of the states", "program": "dft", "known_error": "We haven't tested it with a U on an f shell, and without a U another choice of orbitals often changes a share by 10 to 60% of itself, and typically moves a centre by 0.1 eV, or by 0.3 for an early metal's d and 0.7 for a metal's p."}, "notes": ["The DFT code projects the states on free atoms' orbitals, made orthogonal by Löwdin's method, and our own script averages over energy, so counts and shares are approximate.", "A shell's centre is the mean energy of the middle 80% of its filled states, over all its element's atoms, and its marks are the means around their 10% and 90% points. Its count includes its share of the bonds, so a formally empty shell has one too.", "What a shell has below the lowest energy that is counted, as in the 2s bands of N, O and F, is left out, so its count can be short.", "Energies are from the valence-band top, and states are counted down to −12 eV. A shell may have gaps between its marks, so its centre is a mean and needn't be a level. Weight in a distant band can pull a mark far out, and the centre too.", "The U lowers the filled states of the shell that it acts on and raises the empty ones, so these figures depend on its size.", "In reality the 5f states of Np are much changed by spin–orbit coupling and by correlation, which are left out, so their figures are only a rough guide.", "The shares of the highest filled and the lowest empty state are means over any states that are degenerate with them. Those within 0.3 eV can differ, since a flatter band nearby can outweigh that state.", "The rest of the states lies in shells that aren't named, such as most elements' outer s, or in no orbital, as between the atoms. Most metals' empty p shells aren't projected on, so their neighbours' counts and shares take in part of that weight.", "The d shell of Np is wide enough to take in part of the neighbours' states, so its weight in the filled states can be too high.", "The remaining notes are on the crystal's structure and ground state.", "The ground state's moments on neptunium are the spins alone, without the orbital moments that spin–orbit coupling brings. The real moments on neptunium, and their order, may be quite different, or they may vanish.", "With spin–orbit coupling a gap in r²SCAN+U is usually too narrow, so it needn't be nearer the real one than the gap without.", "r²SCAN+U can choose the wrong magnetic order, or give one to a crystal that really has none."], "caution": "The crystal's structure or ground state is in some doubt; see the notes after the results.", "values": {"filled_shells": {"Np 6d": {"electrons_per_atom": 1.1, "centre_eV": -5.68, "lower_mark_eV": -7.2, "upper_mark_eV": -3.6}, "Np 5f": {"electrons_per_atom": 4.1, "centre_eV": -0.24, "lower_mark_eV": -2.4, "upper_mark_eV": -0.1}, "Mo 4d": {"electrons_per_atom": 3.4, "centre_eV": -6.39, "lower_mark_eV": -7.2, "upper_mark_eV": -5.0}, "O 2p": {"electrons_per_atom": 4.8, "centre_eV": -4.72, "lower_mark_eV": -6.8, "upper_mark_eV": -3.1}}, "shares_within_0.3_eV_of_the_valence_band_top_percent": {"Np 5f": 91, "O 2p": 5, "Mo 4d": 3, "Np 6d": 1, "the rest": 1}, "shares_within_0.3_eV_of_the_conduction_band_bottom_percent": {"Mo 4d": 57, "O 2p": 27, "Np 6d": 7, "Np 5f": 3, "the rest": 7}, "shares_of_the_highest_filled_state_percent": {"Np 5f": 92, "O 2p": 7, "Np 6d": 1, "the rest": 1}, "shares_of_the_lowest_empty_state_percent": {"Mo 4d": 60, "O 2p": 22, "Np 6d": 9, "the rest": 9}, "other_spins_edge_below_the_valence_band_top_eV": 2.73, "other_spins_edge_above_the_conduction_band_bottom_eV": 0.24, "top_and_bottom_have_opposite_spins": false}, "structure": {"cell": {"a": 7.402, "b": 11.432, "c": 5.186, "beta": 133.87}, "sites": [["Li", "2a", 0, 0, 0], ["Np", "2b", 0, 0.7099, 0.5], ["Mo", "2a", 0, 0.4553, 0], ["Mo", "2b", 0, 0.1997, 0.5], ["O", "4c", 0.1512, 0.5426, 0.9107], ["O", "4c", 0.1528, 0.1178, 0.4015], ["O", "4c", 0.233, 0.3681, 0.3809], ["O", "4c", 0.2357, 0.2835, 0.8858]], "relaxed_in": "r²SCAN+U (U = 1 eV on Np and 2.7 eV on Mo)", "starting_structure": "a calculated one from the Open Quantum Materials Database"}, "ground_state": {"method": "r²SCAN+U", "program": "dft", "energy_above_hull_meV_per_atom": 36, "magnetic_order": "ferromagnetic"}, "notes_on_the_results": {"notes": ["The remaining notes are on the crystal's structure and ground state.", "The crystal's relaxation moved far from the starting structure.", "The crystal's relaxation began in space group I-4 with 12 atoms in the primitive cell, and didn't keep that symmetry.", "The electrons with a U may settle in several states, and this is the lowest that a search found in this cell. An order of f orbitals can distort a crystal far more here than it really does."]}, "run_times": {"this_property": ["r²SCAN+U single point with density of states (12 atoms, 6×6×6 k-mesh, 12×12×12 k-mesh for the density of states, spin-polarised): 3.3 min on 16 vCPUs (Intel Xeon)."]}}